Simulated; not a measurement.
{"series": "Guests making the same hops into vacancies of amorphous Ta₃₆Si₁₄N₅₀, in which only the guest changes", "guest": "Pd", "host": "amorphous Ta₃₆Si₁₄N₅₀", "what": "One Pd atom on a site of Ta, hopping into a vacancy of that site's element beside it. A real glass needn't diffuse by vacancies, which can close up, above all when it's warm.", "method": "Plane-wave PAW DFT in our DFT code, in neutral cells at the host's own lattice, with a Gaussian smearing of 0.1 eV and no vibrational terms. r²SCAN relaxed the atoms to about 0.025 eV/Å, and ran climbing-image elastic bands to 0.06, at the one k-point (¼, ¼, ¼) and without the program's default test that a top has only one unstable direction. Its energies are single points with a search for lower electronic states, on a shifted 2×2×2 mesh, with a smooth cutoff centred on 510 eV, and are extrapolated to no smearing. PBEsol and RPBE have the same structures, scaled to the host's volume in that functional, with no relaxation or search of their own, so a very low barrier can come out negative. They start from r²SCAN's state, or for a foreign guest from V to Ni afresh, with a moment on it.", "search": "The learned potential PET-MAD-S 1.6 tried 24 random vacancies, each with up to three of its nearest like atoms. 20 stayed open at both ends of a hop with a barrier, and each took its easiest such hop. r²SCAN ran 12 of them for the host's own atom, and these are among those that it confirmed. So they aren't a fair sample of all its sites, and probably favour that atom over a guest. A guest starts from that atom's band. The potential also relaxed three bowed paths for it, and r²SCAN ran the lowest that went another way, if that was about as low. Other neighbours' hops, and the vacancy's way back round the guest, weren't tried.", "definitions": "The substitution energy is that of exchanging a host atom for the guest, with both elements as reservoirs. It and the binding count from any lower state to which the host relaxed once its atom was put back (host_settled_by_eV). A vacancy's formation energy is against its own element too. The binding is positive where the guest makes the vacancy cheaper to form. The barrier is the path's top over its start. The activation over the host's own atom is the guest's barrier, less that atom's on the same hop and less the binding. An element's reference is its crystal, relaxed in each functional: face-centred cubic Pd (μB an atom: 0.4 in r²SCAN, 0.2 in PBEsol, 0.4 in RPBE, though the real metal is no magnet); body-centred cubic Ta. A rate is (kT/h) exp(−barrier/kT), with that prefactor assumed, for a guest that is already at the start. It ignores the hop back, and so is no rate of diffusion. Neighbours lie within 0.45 Å of the sum of the two covalent radii. Charges and volumes are Bader's, and are null where the program warned of unstable basins at or beside the guest, and for Be, whose charges proved erratic. Moments are Hirshfeld's, and in a host that is otherwise no magnet a small one on the cell alone may be an artefact. atoms_near lists those within 3.6 Å of the guest, by their x, y and z from it in Å. band is at the one k-point, and gives each image's distance of the guest from its start in Å, and its energy in eV. Of the other bands, an unfinished one was usually stopped as too high, so its top is no saddle, and one to no well ends under 0.05 eV below its top. band's_warnings are the program's own codes. estimated_change_at_a_relaxed_volume_eV comes from the pressures and the bulk modulus, and isn't included in any value.", "lab_check": "This sort of host hasn't been checked. In metallic glasses, changes between guests in the main method's mean activation over the host's own atom missed those in measured activation energies of diffusion by 105% of their size.", "known_errors": "Sites differ, and one guest's barriers in one host scatter by a median 60% of their mean. A missed path leaves a barrier too high. Twice as many bowed paths from another seed moved 48 barriers by a mean of 0.000 eV (0.0% of their mean size). Going from the one k-point to the mesh moved 1309 barriers of voids and vacancies by a mean of 0.05 eV (5% of their mean size), and a 3×3×3 mesh then moved 16 voids' barriers by a mean of 0.02 eV (1% of their mean size). VASP's r²SCAN, on the same structures, differed from 23 barriers by a mean of 0.005 eV (0.5% of their mean size). The test of a top's order left 13 voids' barriers unchanged, 12 of them in metallic glasses. Three more, in trial cells of nitrides, gave no comparison, as the repeat found a lower start. No larger cell was tried.", "the_host": {"cells": "3 periodic cells with no surface, chosen from four or five for a low energy and no strong Bragg peak, though so small a cell can be partly ordered or demixed. Learned potentials quenched them from the melt (NEP89, under 1 GPa, at about 500 K/ps; PET-MAD-S 1.6 at about 200 K/ps), with springs to keep hot anions from pairing. The learned PET-MAD-S 1.6 annealed each briefly and kept whichever of 320 or more local disturbances, swaps of unlike atoms among them, lowered it, and r²SCAN relaxed it to about zero stress. Such a glass can still settle further, and a deposited film can be more porous, less pure or crystalline.", "atoms_in_a_cell": {"N": 56, "Si": 16, "Ta": 40}, "in_r²SCAN_without_spin": {"density_g_cm3": 10.23, "one_cell's_rough_bulk_modulus_GPa": 190, "states_at_the_Fermi_level_per_eV_and_atom": 0.2}}, "over_the_hops": {"on_Ta_sites": {"substitution_energy_eV": {"count": 1, "mean": {"r²SCAN": 1.22, "PBEsol": 1.42, "RPBE": 1.18}, "methods'_agreement_beyond_0.05_eV": {"on_each_member's_sign": {"agree": 1, "disagree": 0}}}, "binding_to_the_vacancy_eV": {"count": 1, "mean": {"r²SCAN": -0.98, "PBEsol": -0.73, "RPBE": -0.75}, "methods'_agreement_beyond_0.05_eV": {"on_each_member's_sign": {"agree": 1, "disagree": 0}}}, "barrier_eV": {"count": 1, "mean": {"r²SCAN": 0.35, "PBEsol": 0.47, "RPBE": 0.25}, "methods'_agreement_beyond_0.05_eV": {"on_each_member's_sign": {"agree": 1, "disagree": 0}}}, "activation_over_the_host's_own_atom_eV": {"count": 1, "mean": {"r²SCAN": 0.33, "PBEsol": 0.21, "RPBE": -0.01}, "methods'_agreement_beyond_0.05_eV": {"on_each_member's_sign": {"agree": 0, "disagree": 0, "too_close_to_tell": 1}}}}}, "hops": [{"hop": 1, "cell": 2, "between_sites_of": "Ta", "doubts": ["Some of these results are doubtful; see the notes after them."], "barrier_eV": {"r²SCAN": 0.35, "PBEsol": 0.47, "RPBE": 0.25}, "end_over_start_eV": {"r²SCAN": 0.05, "PBEsol": 0.2, "RPBE": 0.01}, "substitution_energy_eV": {"r²SCAN": 1.22, "PBEsol": 1.42, "RPBE": 1.18}, "binding_to_the_vacancy_eV": {"r²SCAN": -0.98, "PBEsol": -0.73, "RPBE": -0.75}, "activation_over_the_host's_own_atom_eV": {"r²SCAN": 0.33, "PBEsol": 0.21, "RPBE": -0.01}, "barrier_of_the_host's_own_atom_eV": {"r²SCAN": 1.01, "PBEsol": 0.99, "RPBE": 1.01}, "vacancy's_formation_energy_with_no_guest_eV": {"r²SCAN": 2.25, "PBEsol": 2.56, "RPBE": 1.8}, "log10_of_the_hop's_rate_per_s": {"100 °C": {"r²SCAN": 8.1, "PBEsol": 6.6, "RPBE": 9.6, "spread": 3.0}, "400 °C": {"r²SCAN": 10.5, "PBEsol": 9.7, "RPBE": 11.3, "spread": 1.6}}, "host_settled_by_eV": {"r²SCAN": 0.38}, "in_r²SCAN": {"with_no_vacancy": {"distance_from_the_site_Å": 0.2, "neighbours": {"N": {"count": 4, "shortest_Å": 2.09, "mean_Å": 2.24}, "Ta": {"count": 8, "shortest_Å": 2.65, "mean_Å": 3.1}}, "charge_e": 0.08, "volume_Å³": 15.5, "moment_μB": 0.0}, "at_the_start": {"neighbours": {"N": {"count": 3, "shortest_Å": 2.11, "mean_Å": 2.24}, "Ta": {"count": 6, "shortest_Å": 2.7, "mean_Å": 3.09}}, "charge_e": 0.17, "volume_Å³": 17.3, "moment_μB": 0.0, "atoms_near": "N 0.99 -1.52 1.07; N -0.90 1.36 -1.58; N -1.66 -1.40 -0.85; N 1.05 -0.90 -2.25; Ta 1.75 1.80 0.98; Ta 2.38 0.47 -1.57; N -1.88 1.08 2.17; Si 0.14 -2.97 0.96; Ta -2.45 0.18 -1.95; Ta 2.47 -0.69 1.82; N 1.78 2.39 -1.03; N 0.11 2.93 1.32; Ta -0.41 -2.16 -2.39; N 1.45 0.59 3.06; Ta -0.14 3.27 -1.07; Si -1.60 2.69 1.50; N 0.15 -3.47 -0.70; N -1.21 -2.72 1.98; Ta -3.38 0.42 1.11"}, "at_the_top": {"neighbours": {"N": {"count": 3, "shortest_Å": 2.16, "mean_Å": 2.21}, "Si": {"count": 1, "shortest_Å": 2.83, "mean_Å": 2.83}, "Ta": {"count": 5, "shortest_Å": 2.56, "mean_Å": 3.07}}, "charge_e": 0.14, "volume_Å³": 18.6, "moment_μB": 0.0, "atoms_near": "N -0.65 1.79 1.03; N -0.28 -0.70 -2.09; N 0.14 -2.10 0.79; N 2.37 -0.95 -0.02; Ta -2.25 1.22 -0.07; Si 1.53 -2.37 -0.21; Ta -1.85 -1.95 1.12; Ta -1.90 -1.73 -1.90; Ta -1.46 0.88 2.79; Si -0.41 3.39 0.29; Ta -1.19 0.90 -3.10; N 0.35 0.49 3.44; N 2.69 1.31 1.88; N 0.26 2.16 -2.85"}, "moving_most_across_the_top": "the guest", "at_the_end": {"neighbours": {"N": {"count": 3, "shortest_Å": 2.04, "mean_Å": 2.19}, "Si": {"count": 1, "shortest_Å": 2.87, "mean_Å": 2.87}, "Ta": {"count": 3, "shortest_Å": 2.69, "mean_Å": 2.73}}, "charge_e": 0.15, "volume_Å³": 17.9, "moment_μB": 0.0}, "jump_Å": 2.4, "neighbours_left_behind": 8, "other_atoms_that_moved_over_1_Å": [], "band": [[0.0, 0.0], [0.3, 0.17], [0.7, 0.36], [0.9, 0.37], [1.3, 0.38], [1.6, 0.4], [1.9, 0.43], [2.2, 0.25], [2.4, 0.13]], "moved_with_spin": false, "rise_in_the_cell's_pressure_from_start_to_top_GPa": 1.23, "estimated_change_at_a_relaxed_volume_eV": {"barrier": -0.03}}, "notes_on_the_results": {"doubts": ["The host settled by 0.4 eV around this guest, so its cell is no longer quite the one that other guests met.", "At the end, a host atom lies over 1 Å from its place in the hop of the host's own atom."]}}], "run_times": ["r²SCAN relaxations and elastic bands in our DFT code, for a hop into a vacancy (111 atoms): 35 s on one H200.", "searches for lower electronic states, and single points in r²SCAN, PBEsol and RPBE, in our DFT code, 3 runs (111 to 112 atoms): 42 to 115 s each on one H200.", "a search for paths on the learned potential PET-MAD-S 1.6 (111 atoms): 443 s on 4 vCPUs (Intel Xeon).", "r²SCAN relaxations and elastic bands in our DFT code, for a hop into a vacancy (111 atoms): 601 s on 16 vCPUs (AMD EPYC).", "searches for lower electronic states, and single points in r²SCAN, PBEsol and RPBE, in our DFT code, 3 runs (111 to 112 atoms): 1,800 to 5,655 s each on 16 vCPUs (AMD EPYC 9755, Intel Xeon Platinum 8375C).", "r²SCAN relaxations in our DFT code, of a guest on the host's site (112 atoms): 267 s on 8 vCPUs (AMD EPYC).", "r²SCAN relaxation of an element's crystal in our DFT code, 2 runs (1 atoms): 9 to 11 s each on 8 vCPUs (AMD EPYC).", "PBEsol relaxation of an element's crystal in our DFT code, 2 runs (1 atoms): 8 to 9 s each on 8 vCPUs (AMD EPYC).", "RPBE relaxation of an element's crystal in our DFT code, 2 runs (1 atoms): 8 to 9 s each on 8 vCPUs (AMD EPYC).", "searches for lower electronic states, and single points in r²SCAN, PBEsol and RPBE, in our DFT code (112 atoms): 43 s on one H100."]}